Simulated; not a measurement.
{"formula": "Y8CTe3Se3", "space_group": "R-3m", "property": "optical response and colour of a metal", "method": {"name": "r²SCAN+rVV10", "program": "dft", "known_error": "In our tests on 21 metals, its reflectance near 633 nm missed the measured one by 4 percentage points in the median, but by 19 to 28 in copper, TiN and AuAl₂, and in an earlier test by 38 in VN."}, "notes": ["The spectrum is that of independent particles, without local fields or spin–orbit coupling. The free electrons' damping isn't calculated, but taken as 0.1 eV. The transitions between bands are smeared by 0.1 eV, and their lifetimes, which would smooth peaks and dips, are left out.", "A reflectance is a flat surface's at normal incidence, and the colour is that of its mirror reflection in daylight. They and ε are means over polarisations. The film is free-standing and has that mean ε, and the sunlight is AM1.5G. The sphere is far smaller than the wavelength, and a value for a range is a mean over photon energy. The dip is the lowest clear local minimum from 390 to 750 nm, and its place is only rough.", "The lowest plasmon is taken as the first energy at which ε₁ rises through zero with an ε₂ under 2, or under 5 if that zero is sharp. The strongest peak of energy loss can lie far higher. Over 8 eV ε₁ often grazes zero, so the plasmon can be many eV wide, and another zero could have counted. Its energy hasn't been tested against measurement."], "structure": {"cell": {"a": 8.173, "c": 20.948}, "sites": [["Y", "6c", 0, 0, 0.2616], ["Y", "18h", 0.1469, 0.8531, 0.0662], ["C", "3a", 0, 0, 0], ["Te", "9d", 0.5, 0, 0.5], ["Se", "9e", 0.5, 0, 0]], "relaxed_in": "r²SCAN+rVV10", "starting_structure": "a calculated one from the Alexandria database"}, "values": {"unscreened_plasma_energy_of_free_electrons_eV": 2.5, "least_unscreened_plasma_energy_over_polarisations_eV": 1.93, "polarisation_of_plasmon_and_onset": "across c", "lowest_plasmon_eV": 15.77, "interband_onset_eV": null, "reflectance_percent": {"450 nm": 24, "550 nm": 35, "633 nm": 44, "650 nm": 46}, "permittivity_at_633_nm": {"ε1": -0.84, "ε2": 8.8}, "dip_in_reflectance": {"wavelength_nm": 410, "reflectance_percent": 19}, "interband_ε2": {"0.5 eV": 14, "0.75 eV": 28, "1 eV": 22, "1.25 eV": 18, "1.5 eV": 14, "2 eV": 8.4, "3 eV": 3.7, "5 eV": 6.6}, "plasmonic_quality_−ε1/ε2_at_633_nm": 0.1, "colour_CIELAB": {"L*": 67, "a*": 3, "b*": 18, "C*": 18}, "sunlight_absorbed_by_an_opaque_piece_percent": 55, "daylight_through_a_10_nm_film_percent": 52, "width_of_hyperbolic_range_eV": 0.0, "absorption_of_a_small_sphere_in_water_um2_per_um3": {"400 to 700 nm": 26, "700 to 1350 nm": 8.5}, "mean_interband_ε2_from_800_to_2500_nm": 20}, "ground_state": {"method": "r²SCAN+rVV10", "program": "dft", "energy_above_hull_meV_per_atom": 78, "magnetic_order": "none"}, "notes_on_the_results": {"notes": ["The free electrons' plasma energy is 2.50 eV (2.7 across c and 1.9 along c). The plasmon is given for light polarised across c, where the crystal conducts best. That polarisation's ε₁ first rises through zero at 0.56 eV, but with an ε₂ of 22 that is too damped to count as a plasmon. The lowest zero that is sharp, or has little loss, is the plasmon at 15.77 eV.", "Up to 8 eV, the mean ε₂ of the transitions between bands has local peaks of 28 at 0.8 eV and 7.8 at 6.2 eV. For light polarised across c, the ε₂ of the transitions between bands is already over 1 at 0.3 eV, the lowest energy that is looked at, so no onset is given. A clear window, in which it stays under 1 just above the plasmon, is looked for only where the plasmon lies under 5 eV.", "At 633 nm, by axis, ε is −2.1 + 6.2i across c and 1.7 + 14i along c. Depending on the polarisation, it reflects 43% across c and 46% along c, a contrast of 3 points.", "Between 0.5 and 5 eV, a small sphere of it in water absorbs with its most prominent peak at 2.47 eV, where its cross-section for each volume is 30 μm² per μm³ and ε is −0.36 + 7.2i for the polarisation that absorbs most. By 5 eV that cross-section has risen further, to 40. The sphere's plasmon needs ε₁ near −3.5 and a small ε₂.", "From 0.80 eV to 2.16 eV, ε₁ is negative for one polarisation and positive for another, and that is the widest of several such stretches. But to count as hyperbolic it has to be larger in size than ε₂ in both, and no such range is 0.05 eV wide. Within that stretch it comes nearest at 1.39 eV, where ε is −8.0 + 16i across c and 9.0 + 18i along c."]}, "run_times": {"this_property": ["r²SCAN+rVV10 single point with independent-particle optics (15 atoms, 196 k-points, 246 bands, k·p interpolation between the k-points): 36 s on 16 vCPUs (AMD EPYC)."]}}